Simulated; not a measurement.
{"title": "Diffusion of H through VC, as an interstitial", "series": ["H in conducting carbides, between the sites", "Light impurities in VC, between the sites"], "method": "Plane-wave PAW DFT in VASP 6.6.1, in a neutral periodic cell of the ideal crystal, of fixed size, with no spin–orbit coupling. The supercells have no spin, though PBEsol tested the guest's main structures for a moment. The learned potentials PET-OMat-S 1.0 and PET-MAD-S 1.6 proposed structures and shaped the optimiser's steps, and give none of the values. r²SCAN relaxed them with quicker settings: a coarse 2×2×2 k-mesh, a smearing of 0.2 eV, a cutoff of 400 eV, and softer PAW datasets, some with fewer semicore shells. Those also gave the guest's force constants, by central differences with the host held still. Its final energies are single points at 500 eV, with the recommended or harder datasets, on a 5×5×5 mesh in the coarse mesh's density (Harris's energy), extrapolated from a smearing of 0.1 eV to none. For those each structure was given any symmetry that it had within 0.1 Å, and stretched to those datasets' lattice, which was relaxed at 800 eV. r²SCAN+rVV10, PBEsol and RPBE gave single points at those structures on the coarse mesh, stretched to each one's own lattice (for r²SCAN+rVV10 only to first order, by the pressure), and take r²SCAN's correction for the mesh and its force constants. Each relaxed its own gases and elements.", "search": "Between them the potentials found 17 forms and tried 118 paths. r²SCAN's runs on those that could matter numbered 9 for single points, 2 for relaxations and 2 for searches for saddles. Each new saddle that converged was followed down to its ends. Twenty random cases were searched again, harder and from another seed but with the same potentials. They gave no path that was over 0.02 eV (1%) lower. The guest may push out a host atom that stays near, but the crystal has no other defect. In a real film, grain boundaries are often much faster than the lattice.", "definitions": "A migration barrier is the highest saddle of the lowest path found on which the guest can travel without end in those directions, over its lowest form. Directions are on the conventional cell's three axes. The diffusivity is a lone interstitial's, from harmonic transition-state theory for each hop found, summed over the crystal's network of them. It counts only the guest's own vibrations, and leaves out the host's, tunnelling, recrossing, expansion, melting and changes of phase. The theory fails where a barrier is under a few kT, and an error of 0.1 eV is 0.75 decades at 400 °C. The activation energy and D₀ are those of the tangent to ln D against 1/kT. The permeability is the interstitials' steady flux times a film's thickness, with 1 bar of each named gas on one side and no guest on the other. It assumes a dilute solution, surfaces in equilibrium with the gases, and that no compound of the guest forms, so under a reactive gas it's only a coefficient, to be scaled down to the guest's real activity. A relaxation volume is the defect's swelling of the crystal at a fixed shape: the rise in the cell's pressure times its volume, over the bulk modulus for an even scaling of the perfect crystal. A free crystal's can differ much where the crystal is anisotropic or its atoms shift under pressure, and a small one even in sign. The strain energy is roughly what the even swelling would release, and hasn't been taken off.", "known_errors": "The main method was set against measurements of hydrogen in compounds: 1 of its activation energies was off by 22% (0.10 eV too high). That had too few cases for a verdict. Any other quantity here is unchecked. In tests, a still finer mesh moved barriers by up to 0.04 eV (3%) in eight cases, harder datasets at 600 eV by up to 0.01 eV (1%) in six, and a self-consistent density by as much in five. The fine mesh's own correction can be 0.2 eV (about 10%), so the path that the coarse one chose may not be quite the lowest. The cell's size wasn't tested. Relaxation volumes come from the coarse mesh, and were up to 12% off for five interstitials, and probably about 20% for copper's vacancy, though one doubtful test gave 50%. A hop that seemed to lie well under the highest had only one single point, which can miss its top.", "doubts": ["In tests with spin in another program, r²SCAN gave this crystal moments, alone or around a vacancy, which are probably an error of that functional. These runs leave them out."], "host": {"name": "VC", "structure": "rock salt", "space_group": "Fm-3m (225)", "r²SCAN lattice constants, Å": [4.147, 4.147, 4.147], "r²SCAN bulk modulus, under a uniform stretch with no relaxation, GPa": 322, "supercell": "128 sites, about 12 Å or more from their images", "formation energy, eV per atom": {"r²SCAN": -0.58, "r²SCAN+rVV10": -0.59, "PBEsol": -0.53, "RPBE": -0.48}, "r²SCAN mean Bader charges, e": {"V": 1.58, "C": -1.58}}, "traps": "In r²SCAN, the C vacancy binds this guest by 1.78 eV. In r²SCAN, the V vacancy binds this guest by 2.07 eV. That vacancy isn't a plain one: when alone a host atom leaves its site, and with the guest a host atom leaves its site. With vacancies in equilibrium, r²SCAN has at most about 10^-18 of the guests as interstitials at 400 °C. So a measured diffusivity would be that much lower, unless the guest moves faster with vacancies, which wasn't calculated. Such traps lower the effective diffusivity, but not the steady permeation by interstitials.", "values": {"migration barrier in all three dimensions, eV": {"static": {"r²SCAN": 0.39, "r²SCAN+rVV10": 0.39, "PBEsol": 0.3, "RPBE": 0.36}, "with zero-point energies": {"r²SCAN": 0.28, "r²SCAN+rVV10": 0.27, "PBEsol": 0.2, "RPBE": 0.24}}, "agreement": "r²SCAN, r²SCAN+rVV10, PBEsol and RPBE put the lowest static barrier from 0.30 to 0.39 eV, a spread of 23% of r²SCAN's value.", "diffusivity": {"log₁₀ D, with D in m²/s": {"100 °C": {"r²SCAN": -10.5, "r²SCAN+rVV10": -10.4, "PBEsol": -9.7, "RPBE": -10.0}, "400 °C": {"r²SCAN": -8.6, "r²SCAN+rVV10": -8.6, "PBEsol": -8.3, "RPBE": -8.4}, "800 °C": {"r²SCAN": -7.7, "r²SCAN+rVV10": -7.7, "PBEsol": -7.6, "RPBE": -7.6}}, "activation energy at 400 °C, eV": {"r²SCAN": 0.31, "r²SCAN+rVV10": 0.31, "PBEsol": 0.24, "RPBE": 0.27}, "log₁₀ D₀ at 400 °C, with D₀ in m²/s": {"r²SCAN": -6.3, "r²SCAN+rVV10": -6.3, "PBEsol": -6.5, "RPBE": -6.4}}, "r²SCAN's diffusivity of deuterium over that of H": {"100 °C": 0.36, "400 °C": 0.57, "800 °C": 0.66}, "log₁₀ of the permeability, in atoms m⁻¹ s⁻¹": {"under H₂": {"100 °C": {"r²SCAN": -8.2, "r²SCAN+rVV10": -7.9, "PBEsol": -5.4, "RPBE": -8.4}, "400 °C": {"r²SCAN": 4.2, "r²SCAN+rVV10": 4.4, "PBEsol": 5.7, "RPBE": 4.1}, "800 °C": {"r²SCAN": 10.0, "r²SCAN+rVV10": 10.1, "PBEsol": 10.8, "RPBE": 9.9}}}}, "the lowest form, in r²SCAN": {"form": "The guest lies 1.07 Å from the nearest site, which is one of C.", "guest's nearest atoms' distances, Å": {"C": [1.13]}, "guest's Bader charge, e": -0.11, "guest's Bader volume, Å³": 2.3, "quanta of the guest's vibrations, meV": [138, 138, 292], "relaxation volume, Å³": 3.4, "strain energy of the fixed cell, eV": 0.01, "atoms around the guest (x y z from it, Å)": "C -0.65 0.65 -0.65; V -0.66 -1.60 -0.66; V -0.66 0.66 1.60; V 1.60 0.66 -0.66; C 1.46 0.62 1.46; C 1.46 -1.46 -0.62; C -0.62 -1.46 1.46; V 1.47 -1.47 1.47; V -2.74 0.62 -0.62; V -0.62 0.62 -2.74; V -0.62 2.74 -0.62; C -0.62 2.70 1.46; C -0.62 -1.46 -2.70; C 1.46 2.70 -0.62; C 1.46 0.62 -2.70; C -2.70 -1.46 -0.62; C -2.70 0.62 1.46; V 1.45 2.69 1.45; V 1.45 -1.45 -2.69; V -2.69 -1.45 1.45"}, "the highest saddle for travel in all three dimensions, in r²SCAN": {"on a hop in which": "the guest moves 1.19 Å", "form": "The guest lies 1.47 Å from the nearest site, which is one of C.", "guest's nearest atoms' distances, Å": {"C": [1.41, 1.41], "V": [1.69, 1.69]}, "guest's Bader charge, e": 0.04, "guest's Bader volume, Å³": 1.9, "quanta of the guest's vibrations across the path, meV": [75, 258], "relaxation volume, Å³": 3.2, "strain energy of the fixed cell, eV": 0.01, "atoms around the guest (x y z from it, Å)": "C 0.00 1.00 -1.00; C 0.00 -1.00 1.00; V 0.00 -1.20 -1.20; V 0.00 1.20 1.20; C 2.07 1.05 1.05; C 2.07 -1.05 -1.05; C -2.07 -1.05 -1.05; C -2.07 1.05 1.05; V -2.11 1.05 -1.05; V 2.11 -1.05 1.05; V 2.11 1.05 -1.05; V -2.11 -1.05 1.05; V 0.00 1.02 -3.13; V 0.00 3.13 -1.02; V 0.00 -3.13 1.02; V 0.00 -1.02 3.13; C 0.00 3.16 1.05; C 0.00 -1.05 -3.16; C 0.00 1.05 3.16; C 0.00 -3.16 -1.05"}, "path": {"about": "These hops can be repeated without end, with any steps between forms that differ by under 0.35 Å, which are taken to have no barrier and aren't listed. Energies here are r²SCAN's with the quicker settings, which can be 0.1 eV or more off, over form A, which is the lowest. A form with no energy wasn't fully relaxed in DFT, and its shape may be a learned potential's.", "forms": {"A": {"energy, eV": 0.0, "form": "The guest lies 1.07 Å from the nearest site, which is one of C.", "guest's nearest atoms' distances, Å": {"C": [1.13]}}}, "hops": [{"from": "A", "to": "A", "in which": "the guest moves 1.23 Å", "top, eV": 0.18}, {"from": "A", "to": "A", "in which": "the guest moves 1.19 Å", "top, eV": 0.41}]}, "run_times": ["a perfect crystal, relaxed in r²SCAN in VASP, 4 runs (1 to 2 atoms): 64 to 152 s each on 32 vCPUs (AMD EPYC, Intel Xeon).", "a perfect crystal, relaxed in PBEsol in VASP, 3 runs (1 to 2 atoms): 40 to 49 s each on 32 vCPUs (AMD EPYC).", "a perfect crystal, relaxed in RPBE in VASP, 3 runs (1 to 2 atoms): 35 to 57 s each on 32 vCPUs (AMD EPYC, Intel Xeon).", "a perfect crystal, relaxed in r²SCAN+rVV10 in VASP, 3 runs (1 to 2 atoms): 68 to 111 s each on 32 vCPUs (AMD EPYC).", "a reference gas, relaxed in r²SCAN in VASP, with its vibrations (2 atoms): 197 s on 16 vCPUs (AMD EPYC).", "a reference gas, relaxed in PBEsol in VASP, with its vibrations (2 atoms): 195 s on 16 vCPUs (AMD EPYC).", "a reference gas, relaxed in RPBE in VASP, with its vibrations (2 atoms): 90 s on 16 vCPUs (AMD EPYC).", "a reference gas, relaxed in r²SCAN+rVV10 in VASP, with its vibrations (2 atoms): 550 s on 16 vCPUs (AMD EPYC).", "single points in r²SCAN and r²SCAN+rVV10 in VASP, with Bader charges by critic2, and r²SCAN's levels on the fine mesh, 4 runs (128 to 129 atoms): 3,505 to 7,625 s each on 32 vCPUs (AMD EPYC, Intel Xeon).", "a PBEsol single point in VASP, on the coarse mesh, 4 runs (128 to 129 atoms): 873 to 1,183 s each on 16 vCPUs (AMD EPYC, Intel Xeon).", "a RPBE single point in VASP, on the coarse mesh, 4 runs (128 to 129 atoms): 1,050 to 1,907 s each on 16 vCPUs (AMD EPYC, Intel Xeon).", "a search for forms and paths with the learned potential PET-OMat-S 1.0, which only proposes structures (129 atoms): 1,648 s on 8 vCPUs (AMD EPYC).", "a search for forms and paths with the learned potential PET-MAD-S 1.6, which only proposes structures (129 atoms): 1,329 s on 8 vCPUs (AMD EPYC).", "the choice of the next runs, with any further paths from the learned potential PET-OMat-S 1.0, 3 runs: 2 to 3 s each on 4 vCPUs (AMD EPYC, Intel Xeon).", "a r²SCAN single point in VASP, to screen a proposed structure, 9 runs (129 atoms): 1,004 to 1,564 s each on 16 vCPUs (AMD EPYC, Intel Xeon).", "a r²SCAN relaxation in VASP, with the guest's force constants, 2 runs (129 atoms): 2,910 to 4,490 s each on 32 vCPUs (AMD EPYC, Intel Xeon).", "a r²SCAN search for a saddle in VASP, with the guest's force constants and a descent to its ends, 2 runs (129 atoms): 4,882 to 6,016 s each on 32 vCPUs (AMD EPYC).", "PBEsol single points in VASP, with and without spin, 2 runs (129 atoms): 2,905 to 2,928 s each on 16 vCPUs (AMD EPYC)."]}